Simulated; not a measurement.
{"formula": "Pd4GaBi", "space_group": "Pmna", "property": "Bader charges", "method": {"name": "r²SCAN, with Bader's analysis of the density", "program": "our DFT code", "known_error": "In our tests on over 100 crystals, our DFT code's and VASP's mean charges of an element differed by 0.01 e in the median, and by about 0.3 e at most, in perchlorates, where our DFT code's match a calculation with all the electrons."}, "notes": ["A Bader charge is not an oxidation state: in a salt it's usually smaller, and in an alloy it also counts how the atoms share the space.", "Our own script averages the atoms' charges, and gives any maximum of the density on a bond between two like atoms of a non-metal or metalloid to those atoms.", "Electrons between the atoms, as in an electride, count as an atom's unless the density has a maximum there.", "The values leave out spin–orbit coupling."], "structure": {"cell": {"a": 4.636, "b": 8.199, "c": 5.45}, "sites": [["Pd", "4h", 0, 0.1536, 0.3985], ["Pd", "4h", 0, 0.3015, 0.9152], ["Ga", "2a", 0, 0, 0], ["Bi", "2c", 0.5, 0.5, 0]], "relaxed_in": "r²SCAN", "starting_structure": "a calculated one from the Alexandria database"}, "values": {"mean_charges_e": {"Pd": -0.29, "Ga": 0.68, "Bi": 0.49}, "mean_basin_volumes_Å3": {"Pd": 17.4, "Ga": 12.6, "Bi": 21.4}}, "ground_state": {"method": "r²SCAN", "program": "our DFT code", "energy_above_hull_meV_per_atom": 96, "magnetic_order": "none"}, "run_times": {"this_property": ["Our DFT code, r²SCAN single point with Bader charges (12 atoms, 432 k-points): 29 s on 16 vCPUs (Intel Xeon)."]}}